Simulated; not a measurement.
{"formula": "Ti3Ga", "space_group": "Pm-3n", "property": "a calculation that gave no result", "of": {"calculation": "the spins' linear response", "settings": {"transition": "Néel", "functional": "r2SCAN"}}, "method": {"name": "the spins' linear response, for the crystal as relaxed in r²SCAN", "program": "dft"}, "caution": "The crystal's structure or ground state is in some doubt; see the notes after the results.", "structure": {"cell": {"a": 5.064}, "sites": [["Ti", "6c", 0.25, 0, 0.5], ["Ga", "2a", 0, 0, 0]], "relaxed_in": "r²SCAN", "starting_structure": "a calculated one from the Alexandria database"}, "ground_state": {"method": "r²SCAN", "program": "dft", "energy_above_hull_meV_per_atom": 12, "magnetic_order": "antiferromagnetic", "kind_of_order_is_decided_in_this_method": false}, "notes_on_the_results": {"notes": ["The calculation in r²SCAN gave no ordering temperature. The response couldn't be completed, as happens where a moment dies on the finer mesh or the state is unstable, so there are no values.", "The remaining notes are on the crystal's structure and ground state.", "The crystal lies 12 meV per atom above another structure of this formula, a measured one (COD 1523233) in space group P6_3/mmc.", "The magnetic order is undecided, since the lowest states are too close to rank with confidence. DFT often gives a metal weak moments that the real one lacks, so this one's may not be real."]}, "run_times": {"this_calculation": ["r²SCAN single point (16 atoms, 54 k-points, spin-polarised, light settings): 26 s on 4 vCPUs (Intel Xeon).", "r²SCAN single point with exchange couplings, stopped by an error (16 atoms, 432 k-points, spin-polarised): 47 min on 16 vCPUs (Intel Xeon).", "Together these used 13 vCPU-hours."]}}